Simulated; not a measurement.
{"formula": "Hf4CoSi", "space_group": "P4/mcc", "property": "magnetic ground state among collinear orders", "method": {"name": "r²SCAN", "program": "dft", "known_error": "On metals of V to Ni other than oxides and halides in our tests, it told rightly whether a magnet has a net moment or is an antiferromagnet in 82 of 96, made strong magnets' net moments 14% too large on average, and gave moments to 13 of 22 that have no magnetic order. Its competing phases and elements may have used any of our builds. Put on one zero, their energies agreed within 0.13 meV per atom in nine of ten, but about one magnetic run in fifty ended in another state."}, "notes": ["The moments are spins alone, and a site's is that within a sphere whose radius is about 0.4 of its atom's shortest bond.", "The values with spin–orbit coupling rest on a further run, with no atom moved and the spins started along c. All the others leave it out.", "r²SCAN puts the magnetic metals Cr, Fe and Co too low in energy beside many of their compounds, so one that has been made can seem unstable, most of all where that element is among its competing phases.", "Plain r²SCAN's moments in the antiferromagnetic metals that we tested were about right where the measured ones are large, but 1 to 2 μB too high where those are about 2 μB or less. Plain r²SCAN also gives moments, small or large, to many metals that have no magnetic order."], "caution": "Some of these results are doubtful; see the notes after them.", "values": {"magnetic_order": "antiferromagnetic", "kind_of_order_is_decided_in_this_method": false, "net_moment_μB_per_formula_unit": 0.0, "site_moments_μB": {"Hf": [0.06, -0.06], "Co": [0.25, -0.25]}, "with_spin_orbit": {"sizes_of_spin_moments_μB": {"Co": 0.19}}, "without_it_on_the_same_k_points": {"sizes_of_spin_moments_μB": {"Co": 0.27}}, "list_of_orders": [{"order": "the ground state's order (spins opposed in none of the Co–Co pairs at 2.64 Å and all at 6.43 Å)", "energy_meV_per_magnetic_atom": -3.4}, {"order": "parallel spins (0.3 μB on Co)", "energy_meV_per_magnetic_atom": 0}, {"order": "spins opposed in none of the Co–Co pairs at 2.64 Å and half at 6.43 Å", "energy_meV_per_magnetic_atom": 1.2}, {"order": "spins opposed in half of the Co–Co pairs at 2.64 Å and all at 6.43 Å", "energy_meV_per_magnetic_atom": 3.5}]}, "structure": {"cell": {"a": 6.431, "c": 5.29}, "sites": [["Hf", "8m", 0.1547, 0.328, 0], ["Co", "2a", 0, 0, 0.25], ["Si", "2c", 0.5, 0.5, 0.25]], "relaxed_in": "r²SCAN", "starting_structure": "a calculated one from the Alexandria database"}, "ground_state": {"method": "r²SCAN", "program": "dft", "energy_above_hull_meV_per_atom": 83}, "notes_on_the_results": {"notes": ["By their coarse meshes of k-points, the list's energies can be several meV off.", "The magnetic order is undecided, since the lowest states are too close to rank with confidence. The values are for one of them. Spins are parallel out to 5.29 Å, and opposed in all of the Co–Co pairs at 6.43 Å and in all at 6.95 Å. The spins form alternating (110) layers, 4.5 Å apart. DFT often gives a metal weak moments that the real one lacks, so this one's may not be real.", "This is the lowest state found from ten collinear starts. The list's distances and energies, per Co, are from rougher runs with fewer k-points, on the structure relaxed from parallel spins. With the full k-points, and relaxed only where that promised a gain, this state lies 3.0 meV per Co below the state whose large Co spins are parallel. Relaxing this order promised next to no gain, so its structure is the one to which the parallel start relaxed. The list leaves out the state without moments, which lies at +5.1."]}}